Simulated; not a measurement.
{"formula": "TiMnPtGa", "space_group": "F-43m", "property": "magnetocrystalline anisotropy and orbital moments", "method": {"name": "r²SCAN with spin–orbit coupling, by second variation with a local stand-in for r²SCAN's exchange–correlation kernel in the spins' response", "program": "dft", "known_error": "On 20 ferromagnetic metals in our tests, given their measured structures and orders, it had the measured easy direction for 15 and the anisotropy constant within a factor of two for 10, but another order can reverse its sign."}, "notes": ["Orbital moments are means over a site's atoms, within atomic spheres, in second variation, and positive where parallel to the atom's spin.", "With so heavy an element, second variation can be a third off a self-consistent result.", "The finest k-mesh has 3,456 points, with 75 empty bands and a smearing of 0.1 eV.", "The anisotropy is for 0 K, and includes the dipolar energy. We haven't tested the orbital moments against measurements.", "The remaining notes are on the crystal's structure and ground state.", "r²SCAN can give a metal moments that are too large, or that the real one lacks, and can choose the wrong order."], "caution": "The crystal's structure or ground state is in some doubt; see the notes after the results.", "structure": {"cell": {"a": 6.173}, "sites": [["Ti", "4a", 0, 0, 0], ["Mn", "4c", 0.25, 0.25, 0.25], ["Pt", "4d", 0.75, 0.75, 0.75], ["Ga", "4b", 0.5, 0.5, 0.5]], "relaxed_in": "r²SCAN", "starting_structure": "a calculated one from the Open Quantum Materials Database"}, "values": {"anisotropy_constant_MJ_per_m3": -3.48, "anisotropy_energy_meV_per_magnetic_atom": -1.3, "easy_plane_at_right_angles_to": "c", "direction_is_clear_of_the_k_point_error": true, "orbital_moments_μB": {"spins along c": {"Mn": 0.019, "Pt": 0.02}, "spins along a": {"Mn": 0.033, "Pt": -0.007}}}, "ground_state": {"method": "r²SCAN", "program": "dft", "energy_above_hull_meV_per_atom": 120, "magnetic_order": "antiferromagnetic"}, "notes_on_the_results": {"notes": ["In the calculated order, spins are opposed in 2/3 of the Mn–Mn pairs at 4.37 Å and in none at 6.17 Å. The real crystal's pattern can be another.", "Spin–orbit coupling is added to the collinear state by second variation. In r²SCAN the spin moments within atomic spheres are Mn ±3.48, Pt ±0.05 μB.", "The spins lie in the plane at right angles to c. Along c they cost 1.28 meV per magnetic atom more, so K = −3.48 MJ/m³, to within about 0.19 from the k-points and their smearing. The order has less symmetry than the crystal, and this is for the domain whose spins are reversed by the shortest step along [011] and kept by that along [110].", "In meV per magnetic atom, the energy along a less that along c is made of −1.23 from spin–orbit coupling in second variation and −0.04 from the dipolar fields of every atom's moment (without a sample's shape). Half the change in each element's spin–orbit energy is Ti +0.03, Mn −0.17, Pt −1.09, Ga +0.01. That splits what two elements cause together equally between them, and would add up to the first part if second order were exact.", "The remaining notes are on the crystal's structure and ground state.", "In its magnetic order, a distortion strains the crystal by up to 2.7%, which is averaged out in the structure that is given."]}, "run_times": {"this_property": ["r²SCAN single point with force-theorem magnetic anisotropy (8 atoms, 432 k-points, spin-polarised): 2.6 min on 4 vCPUs (AMD EPYC).", "r²SCAN single point with force-theorem magnetic anisotropy (8 atoms, 432 k-points, 3,456-point k-mesh for the non-self-consistent bands, spin-polarised): 1.9 min on 16 vCPUs (AMD EPYC).", "pymatgen, Ewald sums of magnetic dipoles: 2 s on 4 vCPUs (AMD EPYC).", "Together these used 40 vCPU-minutes."]}}